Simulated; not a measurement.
{"formula": "CaCuTeO5", "space_group": "C2/c", "property": "lattice thermal conductivity", "of": {"temperature_K": 300}, "method": {"name": "harmonic phonons by finite displacements in r²SCAN", "program": "Our DFT code for the forces and phonopy 4.13 for the interpolation, with our own scripts for the force constants and sums", "known_error": "In our tests of r²SCAN, 11 of 136 crystals with a measured structure had an imaginary mode, and in 7 crystals whose lowest mode was at 20i to 73i cm⁻¹, VASP's lay within 9 cm⁻¹ of it."}, "notes": ["Wavevectors q are in the reciprocal axes of the conventional cell. After ≡ comes the shortest equivalent one.", "The values leave out spin–orbit coupling.", "The remaining notes are on the crystal's structure and ground state.", "r²SCAN can choose the wrong magnetic order, or give one to a crystal that really has none."], "caution": "The crystal's structure or ground state is in some doubt; see the notes after the results.", "structure": {"cell": {"a": 6.22, "b": 9.335, "c": 7.374, "beta": 111.04}, "sites": [["Ca", "4e", 0, 0.3274, 0.25], ["Cu", "4e", 0, 0.676, 0.25], ["Te", "4a", 0, 0, 0], ["O", "4e", 0, 0.0722, 0.25], ["O", "8f", 0.0741, 0.1954, 0.5791], ["O", "8f", 0.1783, 0.4674, 0.9303]], "relaxed_in": "r²SCAN", "starting_structure": "a calculated one from the Alexandria database"}, "values": {"conductivity_W_per_m_K": null}, "ground_state": {"method": "r²SCAN", "program": "our DFT code", "energy_above_hull_meV_per_atom": 54, "magnetic_order": "antiferromagnetic"}, "notes_on_the_results": {"notes": ["No conductivity was calculated, since the Boltzmann equation needs every phonon to be real.", "There are imaginary modes at 1 of the 6 wavevectors that were calculated. The lowest calculated mode is 55i cm⁻¹ at the zone-boundary point q = (1, 0, 0) ≡ (0, 1, 0). It has 50% of its kinetic energy on Ca, 26% on Cu and 24% on O. Ca moves furthest. So the crystal would distort at 0 K, unless zero-point motion prevents it. Heat can make such a structure stable, which harmonic phonons can't show.", "The remaining notes are on the crystal's structure and ground state.", "Without a U, the gap in r²SCAN of a compound with moments on an open d shell can be several times too narrow."]}, "run_times": {"this_property": ["Our DFT code, r²SCAN single point, 122 runs (spin-polarised): from 17 s (32 atoms, 64 k-points) to 2.9 min (64 atoms, 32 k-points) on 16 vCPUs, summing to 2.8 h.", "Our DFT code, PBEsol+U single point, 2 runs (32 atoms, 24 k-points, spin-polarised): 44 to 47 s each on 4 vCPUs (Intel Xeon).", "Our DFT code, PBEsol+U single point (32 atoms, 100 k-points, spin-polarised): 33 s on 16 vCPUs (Intel Xeon).", "Our DFT code, PBEsol+U search for the lowest filling of the orbitals (32 atoms, 8 k-points, spin-polarised, light settings): 94 s on 4 vCPUs (Intel Xeon).", "Our DFT code, PBEsol+U relaxation (32 atoms, 24 k-points, spin-polarised, 6 steps): 12 s on 16 vCPUs (AMD EPYC).", "Our DFT code, PBEsol+U single point with band energies, 3 runs (32 atoms, 100 k-points, spin-polarised): from 48 s (bands at 49 k-points) to 1.8 min (bands at 87 k-points) on 16 vCPUs (Intel Xeon), summing to 3.9 min.", "Our DFT code, PBEsol+U DFPT permittivity and Born charges with their ground state (32 atoms, 40 k-points, further k-points of its own for the field's response, spin-polarised): 3.1 min on 16 vCPUs (Intel Xeon).", "phonopy, phonon spectrum and thermal properties from given force constants (16 atoms): 6 s on 4 vCPUs (AMD EPYC).", "phonopy, phonon density of states from given force constants (16 atoms): 3 s on 4 vCPUs (AMD EPYC).", "Together these used 47 vCPU-hours."]}}